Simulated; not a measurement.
{"material": "I4₁/amd YSi₂(001) on P4/mmm TiAlN₂(001) [rock salt (100)]", "family": "joints between two conductors", "design": {"substrate": "TiAlN2", "film": "YSi2", "fit": 1}, "method": "One abrupt interface between two stoichiometric slabs in vacuum, at 0 K, with the film strained to the substrate. Indices are on the axes of each space group's standard setting. Each crystal was relaxed beforehand in r²SCAN+rVV10 in VASP. The learned potential PET-MAD ranked its faces and endings, and with D3 chose the arrangement, and but for magnetic metals and some other magnets set the film's thinning and inner displacements and each slab's far face, which DFT holds as they are. r²SCAN+rVV10 in our DFT code (PAW, 480 eV, dipole correction) relaxed up to 6 Å on each side of the interface, and the same atoms of each slab alone, for up to three pairs of endings. The values are those of the pair with the highest work of separation less the cost of its two cuts, which is the potential's less what the bare slabs gain in DFT.", "check_against_measurements": {"summary": "The works were compared with published values for 30 pairs. The 6 pairs of solid elements, whose values rest on estimated surface energies, were 0.27 J/m² off (root mean square), but the 24 of a metal on a carbide, nitride or boride, mostly measured as liquid drops and then raised by 28% (the median by which the solid metals' calculated surface energies exceed their liquids' measured surface tensions), were 1.3 J/m² too high on average, and their differences hardly beat predicting none (1.15 against 1.26 J/m²). The work functions of 41 faces, nearly all of elements, were 0.31 eV off, and 0.11 eV too low on average. Works between other compounds, and the distance, are unchecked. About a fifth of the library was added after this comparison: most of its magnets, ordered alloys and semimetals, every crystal of over 24 atoms, and those with Pr, Nd or a noble gas.", "properties": {"work of separation": {"bar": "missed, with an error in a change of 1.18 J/m², against a bar of 0.45 and 1.44 for predicting no change", "least_change_taken_as_resolved": "1.45 J/m²"}, "contact potential": {"bar": "missed, with an error in a change of 0.41 eV, against a bar of 0.30 and 0.82 for predicting no change", "least_change_taken_as_resolved": "0.45 eV"}}}, "warnings": ["Under this face, TiAlN₂'s ordered cell has planes with unlike shares of Al and Ti, where a random alloy's are alike. So its bare levels and the values belong to this ordering and ending, and needn't be the alloy's.", "TiAlN₂ is a small ordered cell, which stands for a crystal whose mixed atoms are usually disordered.", "Nothing tests how far the two crystals would react in time, or whether this interface could be grown. Other faces, endings or oxygen contents can give very different values."], "substrate": {"formula": "TiAlN2", "space_group": "P4/mmm", "lattice_lengths_A": [2.923, 2.923, 4.207], "face": "(001)", "cells_in_the_ending": 1, "outer_planes_before_relaxing": "TiN, AlN at 2.1 Å", "on_the_relaxed_bare_face": "each element's outermost atom lies at a depth of 0.0 Å for N, 0.0 Å for Ti and 2.1 Å for Al", "bare_work_function_eV": 1.64}, "film": {"formula": "YSi2", "space_group": "I4_1/amd", "lattice_lengths_A": [3.953, 3.953, 14.593], "face": "(001)", "cells_in_the_ending": 1, "outer_planes_before_relaxing": "Si, Y at 1.2 Å, Si at 2.4 Å", "on_the_relaxed_bare_face": "each element's outermost atom lies at a depth of 0.0 Å for Si and 1.1 Å for Y", "note": "The lattice lengths are the unstrained crystal's, and the bare levels the strained film's.", "bare_work_function_eV": 4.52}, "fit": "5 cells of YSi₂(001) on 9 of TiAlN₂(001), with [120] along [100], in 76.9 Å² and 168 atoms; the film is strained by −0.8% and −0.8% in the plane and +1.2% along its normal", "values": {"work_of_separation_J_per_m2": 1.92, "shortest_distance_across_A": 1.98, "contact_potential_eV": 2.88}, "standard_errors": {}, "definitions": {"work_of_separation_J_per_m2": "The energy to part the interface into two relaxed slabs, with the film still strained.", "shortest_distance_across_A": "The shortest distance between an atom of the substrate and one of the film.", "contact_potential_eV": "The film's work function less the substrate's, on the bare faces that join."}, "search": ["the learned potential PET-MAD, with D3's dispersion, relaxed 32 placings of 2 pairs of endings, and has a work of separation of 1.87 J/m² for this one", "TiAlN₂ ends, before relaxing and in one cell of its face, in TiN, AlN at 2.1 Å", "YSi₂ ends, before relaxing and in one cell of its face, in Si, Y at 1.2 Å, Si at 2.4 Å", "TiAlN₂'s indices are on its ordered cell's axes, and its (001) is the (100) face of its parent rock salt"], "other_endings": ["in the same DFT with TiAlN₂ ending in AlN, TiN at 2.1 Å, which ranks 0.80 J/m² behind: contact potential +1.96 eV and work of separation 1.12 J/m², with a bare work function of 2.57 eV for TiAlN₂ and Si–N nearest across (its joined cell's furthest atom, of Y, moved 0.55 Å)"], "bonding": "shortest distance across 1.98 Å (Si–N, the film's atom first); contacts within 1.17 times their covalent radii and 0.7 Å of both atoms' shortest: Si–N 5.2 per nm² at 1.98–2.01 Å, Si–Ti 14.3 per nm² at 2.51–2.70 Å, Y–N 1.3 per nm² at 3.04 Å", "structure": {"cell_A": [[8.77, 0.0, 0.0], [0.0, 8.77, 0.0], [0.0, 0.0, 40.32]], "symbols": "Al N Ti N Al N Ti N Al N Ti N Al N Ti N Al N Ti N Al N Ti N Al N Ti N Al N Ti N Al N Ti N Al N Ti N Al N Ti N Al N Ti N Al N Ti N Al N Ti N Al N Ti N Al N Ti N Al N Ti N Al N Ti N Al N Ti N Al N Ti N Al N Ti N Al N Ti N Al N Ti N Al N Ti N Al N Ti N Al N Ti N Al N Ti N Si Y Si Si Y Si Si Y Si Si Y Si Si Y Si Si Y Si Si Y Si Si Y Si Si Y Si Si Y Si Si Y Si Si Y Si Si Y Si Si Y Si Si Y Si Si Y Si Si Y Si Si Y Si Si Y Si Si Y Si", "substrate_atoms": 108, "positions_from_the_learned_potential_A": [[8.77, 0.0, 7.34], [1.46, 1.46, 7.26], [1.46, 1.46, 9.41], [8.77, 8.77, 9.42], [0.0, 0.0, 11.5], [1.46, 1.46, 11.5], [1.46, 1.46, 13.59], [8.77, 0.0, 13.56], [8.75, 0.01, 15.65], [1.45, 1.47, 15.64], [1.45, 1.39, 17.8], [8.77, 8.75, 17.59], [8.77, 2.93, 7.34], [1.46, 4.39, 7.26], [1.46, 4.38, 9.41], [8.77, 2.92, 9.42], [0.0, 2.92, 11.5], [1.46, 4.39, 11.5], [1.46, 4.38, 13.59], [8.77, 2.92, 13.56], [8.77, 2.92, 15.67], [1.47, 4.38, 15.64], [1.47, 4.46, 17.8], [0.03, 2.92, 17.62], [8.77, 5.85, 7.34], [1.46, 7.31, 7.26], [1.46, 7.31, 9.41], [8.77, 5.85, 9.42], [0.0, 5.85, 11.5], [1.46, 7.31, 11.5], [1.46, 7.31, 13.59], [8.77, 5.84, 13.56], [8.76, 5.83, 15.66], [1.46, 7.31, 15.62], [1.47, 7.31, 17.7], [0.02, 5.84, 17.6], [2.92, 0.0, 7.34], [4.38, 1.46, 7.26], [4.38, 1.46, 9.41], [2.92, 8.77, 9.42], [2.92, 0.0, 11.5], [4.39, 1.46, 11.5], [4.39, 1.47, 13.59], [2.93, 0.0, 13.56], [2.93, 0.02, 15.66], [4.39, 1.47, 15.66], [4.34, 1.47, 17.87], [2.91, 0.0, 17.6], [2.92, 2.93, 7.34], [4.38, 4.39, 7.26], [4.38, 4.38, 9.41], [2.92, 2.92, 9.42], [2.92, 2.92, 11.5], [4.39, 4.39, 11.5], [4.39, 4.38, 13.59], [2.93, 2.92, 13.56], [2.93, 2.93, 15.67], [4.4, 4.38, 15.66], [4.4, 4.43, 17.87], [2.9, 2.92, 17.62], [2.92, 5.85, 7.34], [4.38, 7.31, 7.26], [4.38, 7.31, 9.41], [2.92, 5.85, 9.42], [2.92, 5.85, 11.5], [4.39, 7.31, 11.5], [4.39, 7.31, 13.59], [2.93, 5.84, 13.56], [2.94, 5.84, 15.66], [4.39, 7.31, 15.64], [4.32, 7.32, 17.79], [2.93, 5.86, 17.6], [5.85, 0.0, 7.34], [7.3, 1.46, 7.26], [7.31, 1.46, 9.41], [5.85, 8.77, 9.42], [5.85, 0.0, 11.5], [7.31, 1.46, 11.5], [7.3, 1.47, 13.59], [5.85, 0.0, 13.56], [5.84, 0.0, 15.67], [7.3, 1.47, 15.66], [7.29, 1.41, 17.87], [5.84, 8.74, 17.61], [5.85, 2.93, 7.34], [7.3, 4.39, 7.26], [7.31, 4.38, 9.41], [5.85, 2.92, 9.42], [5.85, 2.92, 11.5], [7.31, 4.39, 11.5], [7.3, 4.38, 13.59], [5.85, 2.92, 13.55], [5.85, 2.92, 15.73], [7.3, 4.37, 15.66], [7.35, 4.37, 17.87], [5.85, 2.92, 17.7], [5.85, 5.85, 7.34], [7.3, 7.31, 7.26], [7.31, 7.31, 9.41], [5.85, 5.85, 9.42], [5.85, 5.85, 11.5], [7.31, 7.31, 11.5], [7.31, 7.31, 13.59], [5.85, 5.84, 13.56], [5.86, 5.84, 15.67], [7.3, 7.3, 15.64], [7.38, 7.3, 17.81], [5.85, 5.87, 17.61], [8.45, 6.42, 33.06], [2.31, 5.54, 31.96], [8.45, 6.42, 30.77], [0.55, 4.66, 29.5], [1.43, 7.29, 28.31], [0.55, 4.66, 27.19], [2.3, 5.54, 25.9], [8.42, 6.4, 24.77], [2.39, 5.43, 23.59], [1.43, 7.3, 22.56], [0.59, 4.71, 21.4], [8.72, 2.64, 19.57], [1.43, 2.91, 33.06], [4.06, 2.03, 31.96], [1.44, 2.91, 30.77], [2.31, 1.15, 29.5], [3.18, 3.79, 28.31], [2.3, 1.16, 27.19], [4.06, 2.03, 25.9], [1.43, 2.91, 24.73], [4.13, 2.06, 23.54], [3.3, 3.76, 22.13], [2.26, 1.12, 21.39], [1.4, 7.3, 20.31], [4.94, 4.66, 33.06], [7.57, 3.79, 31.96], [4.94, 4.67, 30.77], [5.81, 2.91, 29.5], [6.69, 5.54, 28.31], [5.81, 2.91, 27.19], [7.56, 3.79, 25.9], [4.95, 4.67, 24.79], [7.49, 3.76, 23.54], [6.63, 5.49, 22.19], [5.83, 2.92, 20.46], [5.58, 0.05, 19.57], [6.69, 1.16, 33.06], [0.56, 0.28, 31.96], [6.7, 1.16, 30.77], [7.57, 8.17, 29.5], [8.44, 2.03, 28.31], [7.57, 8.17, 27.19], [0.55, 0.28, 25.9], [6.67, 1.15, 24.78], [0.47, 0.39, 23.6], [8.33, 2.06, 22.14], [7.62, 8.12, 21.38], [6.1, 5.8, 19.57], [3.19, 8.17, 33.06], [5.82, 7.3, 31.96], [3.19, 8.17, 30.77], [4.06, 6.42, 29.5], [4.93, 0.28, 28.31], [4.06, 6.42, 27.19], [5.81, 7.3, 25.9], [3.2, 8.19, 24.77], [5.8, 7.29, 23.54], [4.98, 0.34, 22.18], [3.99, 6.48, 21.34], [2.96, 3.19, 19.57]], "relaxed_positions_A": [[8.77, 0.0, 7.34], [1.46, 1.46, 7.26], [1.46, 1.46, 9.41], [8.77, 8.77, 9.42], [0.0, 0.0, 11.5], [1.46, 1.46, 11.5], [1.46, 1.43, 13.59], [8.76, 0.01, 13.58], [8.75, 0.01, 15.72], [1.46, 1.46, 15.68], [1.45, 1.4, 17.93], [8.78, 8.77, 17.66], [8.77, 2.93, 7.34], [1.46, 4.39, 7.26], [1.46, 4.38, 9.41], [8.77, 2.92, 9.42], [0.0, 2.92, 11.5], [1.46, 4.39, 11.5], [1.46, 4.41, 13.59], [8.78, 2.92, 13.58], [8.77, 2.92, 15.72], [1.46, 4.39, 15.68], [1.48, 4.44, 17.93], [0.02, 2.92, 17.64], [8.77, 5.85, 7.34], [1.46, 7.31, 7.26], [1.46, 7.31, 9.41], [8.77, 5.85, 9.42], [0.0, 5.85, 11.5], [1.46, 7.31, 11.5], [1.46, 7.31, 13.61], [8.76, 5.84, 13.58], [8.76, 5.83, 15.72], [1.46, 7.31, 15.66], [1.47, 7.31, 17.83], [0.01, 5.85, 17.66], [2.92, 0.0, 7.34], [4.38, 1.46, 7.26], [4.38, 1.46, 9.41], [2.92, 8.77, 9.42], [2.92, 0.0, 11.5], [4.39, 1.46, 11.5], [4.41, 1.48, 13.6], [2.93, 0.01, 13.58], [2.94, 0.02, 15.72], [4.39, 1.47, 15.69], [4.34, 1.48, 17.99], [2.92, -0.0, 17.66], [2.92, 2.93, 7.34], [4.38, 4.39, 7.26], [4.38, 4.38, 9.41], [2.92, 2.92, 9.42], [2.92, 2.92, 11.5], [4.39, 4.39, 11.5], [4.41, 4.37, 13.6], [2.91, 2.92, 13.58], [2.92, 2.93, 15.71], [4.4, 4.38, 15.69], [4.4, 4.42, 17.99], [2.91, 2.93, 17.64], [2.92, 5.85, 7.34], [4.38, 7.31, 7.26], [4.38, 7.31, 9.41], [2.92, 5.85, 9.42], [2.92, 5.85, 11.5], [4.39, 7.31, 11.5], [4.36, 7.31, 13.6], [2.93, 5.84, 13.58], [2.94, 5.83, 15.72], [4.39, 7.31, 15.69], [4.33, 7.32, 17.9], [2.92, 5.85, 17.67], [5.85, 0.0, 7.34], [7.3, 1.46, 7.26], [7.31, 1.46, 9.41], [5.85, 8.77, 9.42], [5.85, 0.0, 11.5], [7.31, 1.46, 11.5], [7.29, 1.48, 13.6], [5.85, -0.01, 13.58], [5.85, 0.0, 15.72], [7.3, 1.47, 15.69], [7.3, 1.43, 17.98], [5.85, 8.75, 17.65], [5.85, 2.93, 7.34], [7.3, 4.39, 7.26], [7.31, 4.38, 9.41], [5.85, 2.92, 9.42], [5.85, 2.92, 11.5], [7.31, 4.39, 11.5], [7.29, 4.37, 13.6], [5.85, 2.92, 13.57], [5.85, 2.93, 15.79], [7.3, 4.38, 15.69], [7.35, 4.36, 18.01], [5.85, 2.92, 17.74], [5.85, 5.85, 7.34], [7.3, 7.31, 7.26], [7.31, 7.31, 9.41], [5.85, 5.85, 9.42], [5.85, 5.85, 11.5], [7.31, 7.31, 11.5], [7.34, 7.31, 13.6], [5.85, 5.86, 13.58], [5.86, 5.84, 15.72], [7.31, 7.31, 15.69], [7.38, 7.29, 17.94], [5.86, 5.86, 17.66], [8.42, 6.42, 33.14], [2.29, 5.55, 32.03], [8.43, 6.42, 30.84], [0.53, 4.67, 29.58], [1.4, 7.3, 28.38], [0.52, 4.67, 27.26], [2.28, 5.55, 25.98], [8.4, 6.4, 24.86], [2.35, 5.44, 23.65], [1.41, 7.3, 22.62], [0.55, 4.73, 21.47], [8.7, 2.7, 19.64], [1.41, 2.92, 33.14], [4.04, 2.04, 32.03], [1.41, 2.92, 30.84], [2.28, 1.16, 29.58], [3.16, 3.79, 28.38], [2.28, 1.16, 27.26], [4.03, 2.04, 25.98], [1.4, 2.92, 24.8], [4.1, 2.08, 23.57], [3.21, 3.76, 22.2], [2.23, 1.12, 21.45], [1.36, 7.32, 20.34], [4.91, 4.67, 33.14], [7.55, 3.79, 32.03], [4.92, 4.67, 30.84], [5.79, 2.91, 29.58], [6.66, 5.54, 28.38], [5.79, 2.91, 27.26], [7.54, 3.79, 25.98], [4.92, 4.67, 24.83], [7.47, 3.75, 23.58], [6.61, 5.51, 22.28], [5.81, 2.91, 20.78], [5.62, 0.06, 19.62], [6.67, 1.16, 33.14], [0.53, 0.29, 32.03], [6.67, 1.16, 30.84], [7.54, 8.17, 29.58], [8.42, 2.04, 28.38], [7.54, 8.18, 27.26], [0.52, 0.29, 25.98], [6.65, 1.16, 24.83], [0.46, 0.39, 23.66], [8.36, 2.08, 22.21], [7.59, 8.11, 21.49], [6.05, 5.77, 19.64], [3.16, 8.18, 33.14], [5.79, 7.3, 32.03], [3.16, 8.18, 30.84], [4.03, 6.42, 29.58], [4.91, 0.28, 28.38], [4.03, 6.42, 27.26], [5.78, 7.3, 25.98], [3.17, 8.2, 24.85], [5.77, 7.3, 23.61], [4.94, 0.32, 22.26], [3.97, 6.48, 21.42], [2.97, 3.14, 19.63]], "largest_force_eV_per_A": 0.066}, "run_times": ["structure search with the learned potential PET-MAD and D3 (168 atoms): 263 s on 16 vCPUs (AMD EPYC).", "r²SCAN+rVV10 relaxation of a slab in our DFT code, 5 runs (60 to 168 atoms): 33 to 313 s each on 16 vCPUs (AMD EPYC).", "r²SCAN+rVV10 single point of a slab in our DFT code, 5 runs (60 to 168 atoms): 30 to 233 s each on 16 vCPUs (AMD EPYC)."]}